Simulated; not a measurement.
{"title": "GeCl₂(g) → GeCl₂*, at two neighbouring rebonded atoms at a step's foot (bare Si and bare Si) on Si(001)-2×1 with rebonded SB steps", "sort": "addition to dangling bonds", "process": "epitaxy on Si from the vapour, or its doping, pretreatment or contamination", "equation": "GeCl₂(g) → GeCl₂*", "surface": "Si(001)-2×1 with rebonded SB steps: a strip of the top layer, three dimers long, that repeats every eight surface spacings. The steps cross its dimer rows, and the lower terrace's first atoms are bonded to their edges. It is clean. The site is two neighbouring rebonded atoms at a step's foot (Si and Si), which are bare. In the equation, * marks a group on the surface.", "molecules": ["dichlorogermylene"], "series": [{"series": "addition to dangling bonds, as the face changes (reaction: GeCl₂(g) → GeCl₂*; crystal: Si; cover of the other sites: none)", "what_changes": "the face", "here": "(001)-2×1 with rebonded SB steps, at two neighbouring rebonded atoms at a step's foot (bare Si and bare Si)"}, {"series": "addition to dangling bonds, as the reaction changes (crystal: Si; face: (001)-2×1 with rebonded SB steps; cover of the other sites: none; at two neighbouring rebonded atoms at a step's foot (bare Si and bare Si))", "what_changes": "the reaction", "here": "GeCl₂(g) → GeCl₂*"}, {"series": "addition to dangling bonds, as the cover of the other sites changes (reaction: GeCl₂(g) → GeCl₂*; crystal: Si; face: (001)-2×1 with rebonded SB steps; at two neighbouring rebonded atoms at a step's foot (bare Si and bare Si))", "what_changes": "the cover of the other sites", "here": "none"}, {"series": "addition to dangling bonds, as the site changes (reaction: GeCl₂(g) → GeCl₂*; crystal: Si; face: (001)-2×1 with rebonded SB steps; cover of the other sites: none)", "what_changes": "the site", "here": "at two neighbouring rebonded atoms at a step's foot (bare Si and bare Si)"}], "method": {"slab": "The slab has 7 atomic layers, and was built at the bulk's r²SCAN+rVV10 lattice constants. Its lowest two layers are held, as is the underside's ending of H. The top's reconstruction and cover were chosen, and weren't tested against others. For this record DFT relaxed all but the 128 held atoms of the slab's 268 (Si₂₀₄H₆₄), in a periodic cell of 15.37 by 30.75 Å at 90° (4.73 nm²) that is 25 Å high.", "dft": "Plane-wave PAW DFT in our DFT code, with a cutoff of 510 eV (around which the plane waves fade out), the single k-point (0.25, 0.25), Gaussian smearing of 0.02 eV and a dipole correction. Each gas is one molecule in a box, at the same cutoff. Structures were converged on r²SCAN+rVV10's own forces, to 0.03 eV/Å unless a doubt says otherwise, by our optimiser, in which a learned potential only chooses the next point. Each energy is then a single point with a search for lower electronic states, magnetic ones included. The values in HSE06-D3(BJ), rev-vdW-DF2 and RPBE are such single points on r²SCAN+rVV10's structures, and not those methods' own minima or saddles. RPBE has no dispersion term, so can put a state that dispersion binds, as it does a large adsorbed molecule, far too high.", "search": "Paths were searched with the potential PET-MAD (PET-MAD-S 1.6, learned from r²SCAN without spin), with D3(BJ) added. From 1 choice of reacting atoms it relaxed 80 poses with the bonds half made, tried to climb from 2 of them to saddles, and drove the bonds from 10 other starts, and found 7 paths, repeats included. One of the lowest paths was then tried in DFT. A lower path, or another reaction altogether, may exist. Any barrier between the gas and the path's start wasn't searched for in DFT.", "zero_point_terms": "They are harmonic, from the vibrations of 10 atoms at and around the reacting bonds, with all the others held. Each is for r²SCAN+rVV10's own states, and needn't suit a method whose value is between others."}, "known_errors": ["This sort of step missed our check against measurements. Against the measured activation energy of acetylene's sticking on Si(001), with zero-point terms added and the lowest of our mechanisms, r²SCAN+rVV10 was 0.50 eV too low (311% of its size). On the same structures the error was 0.48 eV (302%) in HSE06-D3(BJ), 0.41 eV (255%) in rev-vdW-DF2, 0.01 eV (6%) in RPBE. An apparent activation energy of sticking is only a rough measure of the saddle's energy from the gas.", "In 94 random steps of this kind, a second search with two to four times the tries found a path more than 0.1 eV lower, or one with no barrier, in 6, where barriers averaged 1.0 eV. Six slower ones hadn't ended, and neither search can find a mechanism that wasn't among its routes.", "On our structures, mostly of non-metals, VASP's single points repeated 133 of r²SCAN+rVV10's barriers to 0.008 eV on average (1% of their mean size), and 159 reaction energies to 0.012 eV (1%). A finer k-mesh moved such values by under 0.01 eV on average (under 1%), and by 0.17 eV at most.", "Energies are electronic ones, extrapolated to no smearing, with no zero-point, thermal or entropy terms and no spin–orbit coupling. They hold for this slab and coverage, and the slab's size wasn't varied for this case."], "doubts": ["Some of these results are doubtful; see the notes after them."], "reacting_bonds": {"site_and_mechanism": "the Ge atom bridges the two sites", "bonds_to_form": ["Ge269–Si23", "Ge269–Si24"]}, "outcome": "No barrier was found along this path. DFT followed it downhill to the reacted state. It starts 0.19 eV below the reactants apart, with the gas's nearest atom 4.3 Å from one of the surface's.", "values": [{"quantity": "barrier from the path's start to its end", "definition": "No saddle was found, in r²SCAN+rVV10. The other methods didn't test that.", "eV": {"r²SCAN+rVV10": 0.0}}, {"quantity": "reaction energy", "definition": "The energy of the path's end less that of the reactants apart. It's negative where the step releases energy. The product is the minimum in which this path ends, and may not be the lowest.", "eV": {"r²SCAN+rVV10": -2.45, "HSE06-D3(BJ)": -2.5, "rev-vdW-DF2": -1.99, "RPBE": -1.39}, "agreement": "The slab's 3 methods with dispersion agree on the sign, and span 0.51 eV, or 21% of r²SCAN+rVV10's value. RPBE, without dispersion, has the same sign as r²SCAN+rVV10.", "zero_point_term_to_add_eV": {"r²SCAN+rVV10": 0.06}}], "notes": ["HSE06-D3(BJ)'s values are less sure, since the program warned of the surface before the step and the path's end (dispersion reference change).", "In rev-vdW-DF2 the atoms' moments differ much from r²SCAN+rVV10's in the path's end.", "In RPBE the atoms' moments differ much from r²SCAN+rVV10's in the path's end."], "states": {"about": "All of these are r²SCAN+rVV10's, unless a key names another method. An atom's number is its place in the cell, and a bonded neighbour is any atom within about 1.3 times the sum of the covalent radii, which at a saddle can be a mere contact. Energies count from the surface before the step, with any arriving gas far away. Bader's charges are left out where their basins were doubtful, and on a slab with covalent bonds between like atoms, where their signs can mislead. Löwdin's are on another scale, and are too positive by the electrons that their orbitals miss, as their mean shows. Atoms' moments are Hirshfeld's. A slab's gap and edges are those of the whole thin slab at its k-points, surface states and underside included, so they aren't the material's own. Those points omit Γ, so they can overstate even the slab's gap, and serve only to compare states. Where a molecule has no bound empty level, its LUMO is a state of its box. The dipole is the whole cell's, and is positive where its positive end is on top.", "in_order": [{"state": "the surface before the step", "is": "a minimum", "bonded_neighbours_Å": {"Si23": "Si54 2.35, Si55 2.35, Si27 2.47", "Si24": "Si55 2.41, Si56 2.42, Si28 2.52"}, "loewdin_charges_e": {"Si23": 0.2, "Si24": -0.1, "mean of all atoms": 0.04}, "gap_eV": {"r²SCAN+rVV10": 0.39, "HSE06-D3(BJ)": 0.65}, "band_edges_from_the_vacuum_eV": {"r²SCAN+rVV10": {"highest_filled": -5.05, "lowest_empty": -4.66}, "HSE06-D3(BJ)": {"highest_filled": -5.15, "lowest_empty": -4.49}}, "dipole_e_Å": -0.39}, {"state": "the arriving gas", "is": "a molecule of GeCl₂", "bonded_neighbours_Å": {"Ge269": "Cl270 2.18, Cl271 2.18"}, "loewdin_charges_e": {"Ge269": 0.61, "mean of all atoms": 0.05}, "homo_lumo_gap_eV": {"r²SCAN+rVV10": 3.62, "HSE06-D3(BJ)": 4.37}}, {"state": "the path's start", "is": "no minimum, but the point from which DFT's free relaxation began, as the potential's search placed it", "energy_eV": -0.19, "lengths_Å": {"Ge269–Si23": 4.35, "Ge269–Si24": 4.6}}, {"state": "the path's end", "is": "a minimum", "energy_eV": -2.45, "lengths_Å": {"Ge269–Si23": 2.48, "Ge269–Si24": 2.49}, "bonded_neighbours_Å": {"Si23": "Si55 2.39, Si54 2.45, Si27 2.49, Ge269 2.48", "Si24": "Si55 2.37, Si56 2.44, Si28 2.47, Ge269 2.49", "Ge269": "Cl271 2.18, Cl270 2.20, Si23 2.48, Si24 2.49"}, "loewdin_charges_e": {"Si23": 0.05, "Si24": 0.05, "Ge269": 0.54, "mean of all atoms": 0.04}, "moments_muB": {"cell": 0.0, "Si21": -0.38, "Si22": 0.29, "Si1": 0.19, "Si7": 0.12}, "gap_eV": {"r²SCAN+rVV10": 0.35, "HSE06-D3(BJ)": 0.58}, "dipole_e_Å": -0.64}]}, "structures": {"about": "Positions in Å of the reacting groups and the atoms that hold them, with the vacuum along +z. The slab is periodic in its plane, so two bonded atoms may be printed a cell apart. The minima and saddles are r²SCAN+rVV10's.", "the path's start": "Si23 7.67 10.69 13.38; Si24 11.49 10.45 14.00; Si27 7.72 13.15 13.57; Si28 11.49 12.94 13.62; Si54 5.65 9.81 12.55; Si55 9.68 9.79 12.55; Si56 13.34 9.81 12.56; Ge269 8.67 10.81 17.61; Cl270 8.51 9.32 19.19; Cl271 8.72 12.63 18.83", "the path's end": "Si23 7.82 10.61 13.67; Si24 11.33 10.55 13.71; Si27 7.77 13.10 13.56; Si28 11.44 13.01 13.57; Si54 5.74 9.82 12.63; Si55 9.59 9.84 12.27; Si56 13.38 9.78 12.61; Ge269 9.54 9.99 15.34; Cl270 9.50 7.80 15.52; Cl271 9.58 10.75 17.37"}, "notes_on_the_results": {"doubts": ["Each slab's structure was made without spin, and wasn't made again where a single point found a lower state, to keep the steps buckled. ", "The single point of the path's end has a force of 0.27 eV/Å, where the run that made its structure had 0.02. That run had no spin, and the single point has moments."]}, "run_times": ["relaxations with the learned potential PET-MAD and D3(BJ) (268 atoms): 100 s on 8 vCPUs (AMD EPYC).", "r²SCAN+rVV10 relaxation in our DFT code, with the learned potential PET-MAD choosing the steps, 3 runs (268 atoms): 208 to 571 s each on 16 vCPUs (AMD EPYC).", "a run of our DFT code that needed more memory, 7 runs (268 to 271 atoms): 148 to 836 s each on 16 vCPUs (AMD EPYC, Intel Xeon).", "r²SCAN+rVV10 single point in our DFT code, with a search for lower electronic states, 5 runs (268 to 271 atoms): 359 to 1,754 s each on 32 vCPUs (AMD EPYC).", "search for the step's paths with the learned potential PET-MAD and D3(BJ) (271 atoms): 1,380 s on 16 vCPUs (Intel Xeon).", "r²SCAN+rVV10 relaxation of a molecule in our DFT code, with the learned potential PET-MAD choosing the steps (3 atoms): 22 s on 8 vCPUs (Intel Xeon).", "r²SCAN+rVV10 single point of a molecule in our DFT code, with a search for lower electronic states (3 atoms): 21 s on 8 vCPUs (AMD EPYC).", "r²SCAN+rVV10 search for saddles and their ends in our DFT code, with the learned potential PET-MAD choosing the steps (271 atoms): 1,444 s on 16 vCPUs (AMD EPYC).", "rev-vdW-DF2 single point of a molecule in our DFT code, with a search for lower electronic states (3 atoms): 19 s on 8 vCPUs (AMD EPYC).", "RPBE single point of a molecule in our DFT code, with a search for lower electronic states (3 atoms): 12 s on 8 vCPUs (AMD EPYC).", "HSE06-D3(BJ) single point of a molecule in our DFT code, with a search for lower electronic states (3 atoms): 21 s on 8 vCPUs (AMD EPYC).", "rev-vdW-DF2 single point in our DFT code, with a search for lower electronic states, 2 runs (268 to 271 atoms): 178 to 331 s each on 32 vCPUs (AMD EPYC).", "RPBE single point in our DFT code, with a search for lower electronic states, 2 runs (268 to 271 atoms): 358 to 1,523 s each on 16 vCPUs (AMD EPYC, Intel Xeon).", "HSE06-D3(BJ) single point in our DFT code, with a search for lower electronic states (268 atoms): 55 s on one H200.", "HSE06-D3(BJ) single point in our DFT code, with a search for lower electronic states (271 atoms): 2,421 s on 32 vCPUs (AMD EPYC).", "r²SCAN+rVV10 force constants by finite differences in our DFT code, 2 runs (268 to 271 atoms): 1,181 to 2,234 s each on 16 vCPUs (AMD EPYC).", "r²SCAN+rVV10 force constants by finite differences in our DFT code (3 atoms): 50 s on 8 vCPUs (AMD EPYC)."]}